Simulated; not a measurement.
{"formula": "LaPO4", "space_group": "P2_1/c", "property": "Bader charges", "method": {"name": "r²SCAN, with Bader's analysis of the density", "program": "our DFT code", "known_error": "In our tests on over 100 crystals, our DFT code's and VASP's mean charges of an element differed by 0.01 e in the median, and by about 0.3 e at most, in perchlorates, where our DFT code's match a calculation with all the electrons."}, "notes": ["A Bader charge is not an oxidation state: in a salt it's usually smaller, and in an alloy it also counts how the atoms share the space.", "Our own script averages the atoms' charges, and gives any maximum of the density on a bond between two like atoms of a non-metal or metalloid to those atoms.", "The remaining notes are on the crystal's structure and ground state.", "The gap in r²SCAN is typically 20 to 30% too narrow, by our tests."], "caution": "The crystal's structure or ground state is in some doubt; see the notes after the results.", "structure": {"cell": {"a": 6.511, "b": 7.098, "c": 8.299, "beta": 126.42}, "sites": [["La", "4e", 0.1818, 0.16, 0.2826], ["P", "4e", 0.3078, 0.6637, 0.1953], ["O", "4e", 0.1172, 0.6694, 0.6194], ["O", "4e", 0.1959, 0.5078, 0.2507], ["O", "4e", 0.3292, 0.6074, 0.0264], ["O", "4e", 0.4187, 0.215, 0.1291]], "relaxed_in": "r²SCAN", "starting_structure": "a measured one from the Crystallography Open Database"}, "values": {"mean_charges_e": {"La": 2.32, "P": 3.87, "O": -1.55}, "mean_basin_volumes_Å3": {"La": 17.6, "P": 2.8, "O": 14.2}}, "ground_state": {"method": "r²SCAN", "program": "our DFT code", "energy_above_hull_meV_per_atom": 0, "magnetic_order": "none"}, "notes_on_the_results": {"notes": ["The remaining notes are on the crystal's structure and ground state.", "Only estimates put some other structures of this formula higher, so one may still be lower. They rest partly on a stored DFT result in our DFT code's r²SCAN, and partly on structures that a learned potential relaxed, and DFT didn't."]}, "run_times": {"this_property": ["Our DFT code, r²SCAN single point with Bader charges (24 atoms, 126 k-points): 23 s on 16 vCPUs (Intel Xeon)."]}}